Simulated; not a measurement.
{"formula": "Sc5Co6Al", "space_group": "Cmmm", "property": "Bader charges", "method": {"name": "r²SCAN, with Bader's analysis of the density", "program": "our DFT code", "known_error": "In our tests on over 100 crystals, our DFT code's and VASP's mean charges of an element differed by 0.01 e in the median, and by about 0.3 e at most, in perchlorates, where our DFT code's match a calculation with all the electrons."}, "notes": ["A Bader charge is not an oxidation state: in a salt it's usually smaller, and in an alloy it also counts how the atoms share the space.", "Our own script averages the atoms' charges, and gives any maximum of the density on a bond between two like atoms of a non-metal or metalloid to those atoms.", "Electrons between the atoms, as in an electride, count as an atom's unless the density has a maximum there.", "The remaining notes are on the crystal's structure and ground state.", "r²SCAN puts the magnetic metals Cr, Fe and Co too low in energy beside many of their compounds, so one that has been made can seem unstable, most of all where that element is among its competing phases.", "r²SCAN can give a metal moments that are too large, or that the real one lacks, and can choose the wrong order."], "values": {"mean_charges_e": {"Sc": 1.42, "Co": -1.38, "Al": 1.19}, "mean_basin_volumes_Å3": {"Sc": 10.4, "Co": 19.2, "Al": 9.7}}, "structure": {"cell": {"a": 4.396, "b": 13.217, "c": 6.087}, "sites": [["Sc", "2a", 0, 0, 0], ["Sc", "4i", 0, 0.3328, 0], ["Sc", "4j", 0, 0.338, 0.5], ["Co", "4l", 0, 0.5, 0.256], ["Co", "8n", 0, 0.1635, 0.2562], ["Al", "2d", 0, 0, 0.5]], "relaxed_in": "r²SCAN", "starting_structure": "a calculated one from the Alexandria database"}, "ground_state": {"method": "r²SCAN", "program": "our DFT code", "energy_above_hull_meV_per_atom": 27, "magnetic_order": "antiferromagnetic"}, "run_times": {"this_property": ["Our DFT code, r²SCAN single point with Bader charges (12 atoms, 480 k-points, spin-polarised): 90 s on 16 vCPUs (AMD EPYC)."]}}